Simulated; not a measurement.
{"formula": "CrNi2Cu", "space_group": "P4/mmm", "property": "orbital make-up of the electronic states", "method": {"name": "r²SCAN, with Löwdin's projections of the states", "program": "our DFT code", "known_error": "In our tests on 61 crystals, our DFT code and VASP agreed within 0.05 eV on a centre and 1 point on a share nine times in ten, but another choice of orbitals often changes a share by 10 to 60% of itself, and typically moves a centre by 0.1 eV, or by 0.3 for an early metal's d and 0.7 for a metal's p."}, "notes": ["Our DFT code projects the states on free atoms' orbitals, made orthogonal by Löwdin's method, and our own script averages over energy, so counts and shares are approximate.", "A shell's centre is the mean energy of the middle 80% of its filled states, over all its element's atoms, and its marks are the means around their 10% and 90% points. Its count includes its share of the bonds, so a formally empty shell has one too.", "Energies are from the Fermi level, and states are counted down to −12 eV, or −17 for Cr 3d. A shell may have gaps between its marks, so its centre is a mean and needn't be a level. Weight in a distant band can pull a mark far out, and the centre too.", "Densities of states are of both spins, and are converged to about 5%, except beside narrow peaks and in dips. Those at the Fermi level are averaged over about 0.1 eV, so beside a steep edge they take in its tail.", "The rest of the states lies in shells that aren't named, such as most elements' outer s, or in no orbital, as between the atoms. Most metals' empty p shells aren't projected on, so their neighbours' counts and shares take in part of that weight.", "The remaining notes are on the crystal's structure and ground state.", "r²SCAN puts the magnetic metals Cr, Fe and Co too low in energy beside many of their compounds, so one that has been made can seem unstable, most of all where that element is among its competing phases.", "r²SCAN can give a metal moments that are too large, or that the real one lacks, and can choose the wrong order."], "values": {"filled_shells": {"Cr 3d": {"electrons_per_atom": 5.1, "centre_eV": -2.27, "lower_mark_eV": -4.2, "upper_mark_eV": -0.6}, "Ni 3d": {"electrons_per_atom": 8.9, "centre_eV": -1.89, "lower_mark_eV": -3.8, "upper_mark_eV": -0.6}, "Cu 3d": {"electrons_per_atom": 9.7, "centre_eV": -2.92, "lower_mark_eV": -4.4, "upper_mark_eV": -1.2}}, "states_at_the_fermi_level_per_eV_per_atom": 0.58, "mean_states_per_eV_per_atom_in_ranges_from_the_fermi_level": {"−1.5 to 0 eV": 1.9, "−0.3 to 0 eV": 0.86, "0 to 0.3 eV": 0.56, "0 to 1.5 eV": 0.5}, "shares_at_the_fermi_level_percent": {"Ni 3d": 61, "Cr 3d": 19, "Cu 3d": 7, "the rest": 13}, "states_at_the_fermi_level_per_eV_per_atom_of_its_element": {"Cr 3d": 0.44, "Ni 3d": 0.7, "Cu 3d": 0.17}}, "structure": {"cell": {"a": 2.527, "c": 7.029}, "sites": [["Cr", "1a", 0, 0, 0], ["Ni", "2h", 0.5, 0.5, 0.2534], ["Cu", "1b", 0, 0, 0.5]], "relaxed_in": "r²SCAN", "starting_structure": "a calculated one from the Alexandria database"}, "ground_state": {"method": "r²SCAN", "program": "our DFT code", "energy_above_hull_meV_per_atom": 23, "magnetic_order": "antiferromagnetic"}, "notes_on_the_results": {"notes": ["Within 1.5 eV of the Fermi level the density of states, per eV and atom and averaged over about 0.1 eV, is highest (2.69) at the lower end of that range. Within 1.5 eV of the Fermi level it is lowest (0.33) at +1.20 eV."]}, "run_times": {"this_property": ["Our DFT code, r²SCAN single point with density of states (8 atoms, 10×10×10 k-mesh, 19×19×19 k-mesh for the density of states, spin-polarised): 57 s on 16 vCPUs (AMD EPYC)."]}}